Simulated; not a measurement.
{"material": "amorphous Ge₁₂Sb₁₁Te₅₀Se₂₇", "family": "selector and phase-change alloys", "design": {"base": "Te", "second": "Sb", "second_percent": 11, "third": "Se", "third_percent": 27, "fourth": "Ge", "fourth_percent": 12}, "nominal_atomic_percent": {"Ge": 12.0, "Sb": 11.0, "Se": 27.0, "Te": 50.0}, "method": "One cell of this glass, which learned potentials quenched from the melt and DFT then relaxed. One cell's values scatter about the glass's. The melts were cooled under a load, which was chosen to bring six trial glasses near their measured densities. So fast a quench leaves more disorder than a real glass has, and the composition may really crystallise or unmix. The cells were relaxed in r²SCAN+rVV10 at one k-point, without spin, first by VASP and then more tightly by our DFT code, which moved this cell's atoms by up to 0.04 Å. The density, the neighbours, the spectrum and HSE06's levels are our DFT code's, of the cells as it left them. The moduli, the formation energy and any dielectric constant are VASP's, of the cells as VASP had left them. A cell counts as relaxed if no force is over 0.15 eV/Å. A learned potential proposes how the ions follow a strain or a field, and directions in which it slides are pinned. That can leave one cell's modulus a fifth too high. The moduli are Voigt's averages, an upper bound. Neighbours are counted within 0.4 Å of the sum of their covalent radii but not across four-membered rings, and their means are over the atoms. The mean bond length averages each kind of bond's median. The formation energy is from the elements' crystals and molecules, whose runs had their own cutoff and k-meshes, with no correction. The electrons' responses are plain r²SCAN's. The spectrum is our DFT code's, of independent electrons on a 2×2×2 mesh, with the empty bands raised by HSE06's shift. Tauc's line is fitted where α is 100,000 to 400,000 per cm. The index is at 1550 nm, from that spectrum alone. The index leaves out the defects' absorption, below the Tauc gap or under 0.25 eV in r²SCAN. From that cut up to the foot of the range of Tauc's fit, or to 0.2 eV above the cut if that is higher, ε₂ is capped by a curve of Tauc's form, (1 − cut/E)², which is scaled to meet the spectrum there, so that ε₂ falls to zero with no step. That shape is a choice. The cut, and the share of ε₂ that the cap keeps, are the whole glass's. A nearly gapless cell's index can be a fifth from the others'. In plain r²SCAN this cell's gap is 0.25 eV at Γ, but 0.04 eV on the spectrum's mesh, so a gap at Γ overstates its band gap.", "check_against_measurements": {"summary": "Against measurements on chalcogenide films and glasses, this method's mean error, and its root-mean-square error in a change, were: density 3% low and 4% (32 cases, and 1 with no value); Young's modulus 14% low and 20% (32 cases); index 7% high and 11% (18 cases); dielectric constant κ 4% high and 24% (8 cases, and 2 with no value); Tauc gap 22% low and 29% (27 cases). Over amorphous materials of all sorts, they were 1% high and 2% for 50 bond lengths, and 1% high and 13% for 53 coordination numbers. Between like materials the Tauc gap did no better than predicting no change. There were too few cases to judge dielectric constant κ. No formation energy or thermal conductivity was compared. The check didn't have the cap on the spectrum, or our DFT code's relaxation, spectra and levels, so the errors with those are untested.", "properties": {"density": {"bar": "met", "least_change_taken_as_resolved": "10%"}, "Young's modulus": {"bar": "missed, with an error in a change of 20%, against a bar of 13% and 44% for predicting no change", "least_change_taken_as_resolved": "22%"}, "refractive index": {"bar": "missed, with an error in a change of 11%, against a bar of 3.5% and 22% for predicting no change", "least_change_taken_as_resolved": "13%"}, "mean bond length": {"bar": "missed, with an error in a change of 2.7% among films, against a bar of 2% and 22% for predicting no change", "least_change_taken_as_resolved": "4%"}, "mean coordination number": {"bar": "missed, with an error in a change of 13% (15% among films), against a bar of 10% and 69% for predicting no change", "least_change_taken_as_resolved": "17%"}}, "failed": {"Tauc gap, between like materials": "an error in a change of 29%, against a bar of 9% and 24% for predicting no change"}}, "atoms_in_the_cell": {"Ge": 12, "Sb": 12, "Se": 27, "Te": 51}, "density_g_per_cm3": 5.327, "youngs_modulus_gpa": null, "mean_coordination": 2.392, "mean_bond_length_angstrom": 2.646, "formation_energy_ev_per_atom": -0.037, "refractive_index": 3.806, "tauc_gap_ev": 0.848, "bulk_modulus_gpa": null, "shear_modulus_gpa": null, "hse06_gap_between_levels_at_gamma_ev": 0.335, "failures": ["It gave no response to a field. As VASP had left it, its gap in r²SCAN is under 0.25 eV, which is too narrow for a finite field."], "structure_from_the_learned_potential": {"cubic_cell_side_angstrom": 14.982, "positions_angstrom": {"Ge": [[13.197, 10.219, 5.425], [3.644, 1.617, 0.439], [14.48, 2.489, 4.675], [8.987, 8.679, 14.709], [8.799, 12.959, 0.334], [13.5, 3.943, 14.27], [11.793, 5.297, 5.695], [8.131, 11.192, 5.778], [14.401, 0.73, 8.224], [13.047, 2.955, 10.876], [6.454, 0.256, 13.526], [10.565, 8.699, 4.72]], "Sb": [[5.08, 11.338, 7.591], [10.445, 5.332, 13.733], [5.696, 6.672, 13.579], [7.508, 6.296, 2.032], [3.436, 13.238, 13.625], [11.844, 6.043, 9.245], [8.482, 4.767, 7.324], [9.936, 14.878, 3.186], [5.174, 10.009, 3.796], [5.741, 7.465, 9.195], [0.163, 14.034, 11.443], [14.127, 6.155, 1.968]], "Se": [[9.876, 6.42, 4.768], [3.555, 9.843, 5.889], [10.221, 7.06, 0.963], [12.584, 0.886, 9.789], [0.374, 1.02, 3.005], [13.152, 6.774, 6.844], [7.203, 12.959, 13.556], [6.235, 12.578, 5.39], [8.048, 2.993, 9.197], [3.343, 2.836, 2.453], [11.243, 9.74, 6.779], [10.465, 14.695, 14.971], [10.846, 3.693, 7.191], [10.913, 3.935, 11.131], [14.341, 2.338, 12.765], [11.379, 3.309, 0.144], [12.506, 9.107, 3.41], [7.907, 13.341, 2.496], [1.809, 12.08, 11.983], [0.277, 4.116, 0.863], [7.246, 9.792, 7.511], [5.754, 0.592, 0.784], [12.969, 6.079, 13.437], [8.653, 9.821, 3.863], [8.75, 7.868, 12.484], [0.179, 9.436, 6.42], [13.178, 1.27, 6.256]], "Te": [[12.15, 12.288, 9.333], [1.69, 14.872, 0.095], [5.236, 5.286, 10.984], [4.377, 12.345, 2.443], [14.978, 8.559, 10.396], [9.252, 0.257, 5.87], [10.276, 14.969, 12.449], [3.284, 5.666, 14.706], [8.24, 1.861, 12.529], [0.571, 8.282, 0.141], [3.587, 3.081, 13.26], [5.991, 7.042, 5.419], [4.361, 0.463, 11.918], [13.632, 12.505, 0.496], [7.148, 3.165, 4.254], [2.444, 5.199, 10.315], [13.215, 0.387, 1.73], [3.415, 8.366, 2.257], [9.212, 6.992, 8.917], [7.212, 9.988, 11.641], [8.341, 13.256, 9.374], [4.734, 5.943, 3.204], [3.416, 14.421, 7.794], [8.851, 2.345, 2.285], [1.423, 2.187, 8.964], [3.599, 9.245, 9.754], [5.623, 2.656, 8.543], [2.536, 10.976, 0.899], [14.536, 4.33, 9.178], [1.376, 4.024, 5.575], [1.427, 11.655, 5.609], [12.806, 12.553, 12.034], [0.304, 11.839, 2.678], [13.631, 12.751, 5.016], [10.339, 10.86, 0.101], [4.746, 1.525, 4.244], [4.465, 9.506, 12.397], [4.053, 6.221, 7.307], [7.151, 4.528, 14.879], [0.206, 13.246, 8.684], [1.364, 7.023, 12.419], [2.12, 14.821, 5.344], [12.529, 3.894, 3.6], [0.867, 6.396, 4.206], [12.276, 8.373, 10.841], [6.021, 0.321, 7.053], [10.278, 12.657, 6.219], [5.942, 12.516, 10.423], [9.774, 10.955, 10.045], [13.358, 9.753, 14.428], [6.582, 8.783, 0.801]]}}, "structure_relaxed_by_dft": {"cubic_cell_side_angstrom": 15.067, "positions_angstrom": {"Ge": [[13.303, 10.214, 5.499], [3.601, 1.658, 0.469], [14.529, 2.504, 4.746], [8.902, 8.809, 14.755], [8.793, 13.1, 0.263], [13.599, 3.887, 14.376], [11.803, 5.25, 5.661], [8.274, 11.221, 5.742], [14.606, 0.791, 8.294], [13.182, 2.921, 10.966], [6.358, 0.282, 13.573], [10.645, 8.722, 4.7]], "Sb": [[5.296, 11.537, 7.569], [10.617, 5.147, 13.498], [5.597, 6.764, 13.712], [7.762, 6.338, 1.904], [3.351, 13.254, 13.856], [11.942, 6.055, 9.122], [8.477, 4.821, 7.319], [9.927, 0.083, 3.069], [5.194, 10.057, 3.866], [5.82, 7.55, 9.307], [0.19, 14.15, 11.624], [14.093, 6.148, 1.91]], "Se": [[9.928, 6.441, 4.721], [3.632, 10.142, 6.009], [10.171, 7.182, 0.884], [12.81, 0.825, 9.906], [0.339, 1.01, 3.066], [13.187, 6.74, 6.815], [7.152, 13.086, 13.602], [6.418, 12.683, 5.38], [7.974, 3.095, 9.211], [3.296, 2.888, 2.46], [11.284, 9.749, 6.778], [10.497, 14.774, 14.96], [10.817, 3.687, 7.172], [10.957, 3.715, 11.192], [14.453, 2.288, 12.872], [11.425, 3.287, 0.075], [12.612, 9.149, 3.446], [7.981, 13.474, 2.464], [1.711, 12.118, 12.207], [0.224, 4.059, 0.945], [7.425, 9.905, 7.524], [5.723, 0.644, 0.767], [13.096, 5.969, 13.366], [8.709, 9.799, 3.837], [8.578, 7.976, 12.526], [0.199, 9.484, 6.509], [13.277, 1.285, 6.39]], "Te": [[12.62, 12.181, 9.286], [1.643, 14.973, 0.174], [5.259, 5.343, 11.07], [4.42, 12.309, 2.382], [15.037, 8.704, 10.649], [9.417, 0.201, 5.803], [10.276, 14.964, 12.413], [3.218, 5.684, 14.829], [8.207, 1.774, 12.528], [0.5, 8.233, 0.249], [3.483, 3.149, 13.396], [5.997, 7.106, 5.546], [4.235, 0.384, 12.028], [13.555, 12.295, 0.558], [7.001, 3.181, 4.37], [2.534, 5.264, 10.405], [13.198, 0.172, 2.086], [3.387, 8.317, 2.513], [9.35, 7.076, 8.83], [7.395, 10.152, 11.631], [8.978, 13.311, 9.543], [4.773, 5.961, 3.369], [3.549, 14.437, 7.809], [8.716, 2.565, 2.343], [1.506, 2.265, 9.119], [3.744, 9.353, 9.883], [5.572, 2.771, 8.468], [2.496, 10.992, 0.892], [14.607, 4.303, 9.222], [1.395, 4.14, 5.39], [1.343, 11.837, 5.707], [12.883, 12.606, 12.041], [0.321, 11.764, 2.621], [13.674, 12.762, 5.182], [10.289, 10.973, 0.023], [4.661, 1.561, 4.274], [4.715, 9.946, 12.428], [4.003, 6.46, 7.451], [7.118, 4.625, 14.857], [0.35, 13.393, 8.866], [1.321, 7.058, 12.491], [2.008, 14.923, 5.468], [12.542, 3.809, 3.615], [0.587, 6.508, 4.229], [12.337, 8.29, 10.865], [6.041, 0.406, 7.037], [10.423, 12.678, 6.154], [6.435, 12.98, 10.308], [10.209, 10.89, 10.198], [13.335, 9.607, 14.553], [6.542, 8.791, 0.874]]}}, "structure_as_vasp_had_left_it": {"cubic_cell_side_angstrom": 15.07, "positions_angstrom": {"Ge": [[13.302, 10.215, 5.491], [3.599, 1.66, 0.471], [14.531, 2.502, 4.741], [8.901, 8.811, 14.757], [8.804, 13.105, 0.27], [13.589, 3.887, 14.379], [11.803, 5.252, 5.657], [8.276, 11.226, 5.746], [14.612, 0.789, 8.293], [13.181, 2.921, 10.965], [6.362, 0.284, 13.578], [10.643, 8.723, 4.698]], "Sb": [[5.291, 11.54, 7.58], [10.603, 5.173, 13.506], [5.598, 6.778, 13.712], [7.759, 6.328, 1.91], [3.355, 13.243, 13.86], [11.942, 6.032, 9.124], [8.469, 4.819, 7.314], [9.94, 0.108, 3.066], [5.204, 10.061, 3.872], [5.838, 7.563, 9.317], [0.187, 14.155, 11.631], [14.084, 6.146, 1.913]], "Se": [[9.923, 6.44, 4.715], [3.625, 10.147, 6.01], [10.174, 7.169, 0.869], [12.81, 0.822, 9.903], [0.342, 1.005, 3.06], [13.189, 6.74, 6.813], [7.157, 13.087, 13.613], [6.415, 12.685, 5.38], [7.985, 3.083, 9.21], [3.291, 2.89, 2.467], [11.285, 9.751, 6.778], [10.506, 14.785, 14.965], [10.82, 3.687, 7.17], [10.959, 3.732, 11.185], [14.444, 2.28, 12.879], [11.408, 3.295, 0.071], [12.613, 9.143, 3.439], [7.991, 13.495, 2.472], [1.704, 12.113, 12.209], [0.216, 4.053, 0.945], [7.426, 9.899, 7.525], [5.727, 0.653, 0.771], [13.096, 5.976, 13.375], [8.71, 9.809, 3.833], [8.58, 7.981, 12.525], [0.195, 9.488, 6.512], [13.28, 1.281, 6.386]], "Te": [[12.627, 12.179, 9.279], [1.643, 14.97, 0.175], [5.274, 5.342, 11.076], [4.431, 12.313, 2.375], [15.042, 8.701, 10.646], [9.427, 0.213, 5.809], [10.284, 14.969, 12.413], [3.217, 5.687, 14.837], [8.208, 1.78, 12.527], [0.5, 8.235, 0.248], [3.475, 3.15, 13.396], [6.01, 7.123, 5.551], [4.234, 0.381, 12.032], [13.56, 12.311, 0.549], [6.991, 3.185, 4.394], [2.545, 5.263, 10.4], [13.208, 0.178, 2.05], [3.389, 8.308, 2.526], [9.35, 7.076, 8.83], [7.396, 10.167, 11.628], [8.979, 13.304, 9.537], [4.785, 5.951, 3.38], [3.546, 14.432, 7.811], [8.713, 2.6, 2.356], [1.518, 2.259, 9.119], [3.741, 9.358, 9.885], [5.575, 2.762, 8.483], [2.505, 10.982, 0.887], [14.614, 4.305, 9.223], [1.391, 4.137, 5.412], [1.344, 11.838, 5.699], [12.875, 12.603, 12.042], [0.327, 11.763, 2.62], [13.67, 12.764, 5.157], [10.3, 10.969, 0.05], [4.651, 1.551, 4.285], [4.71, 9.951, 12.439], [4.014, 6.463, 7.46], [7.119, 4.622, 14.852], [0.351, 13.386, 8.868], [1.324, 7.055, 12.495], [2.006, 14.925, 5.462], [12.541, 3.81, 3.606], [0.595, 6.505, 4.225], [12.337, 8.282, 10.863], [6.045, 0.401, 7.034], [10.428, 12.685, 6.159], [6.433, 12.979, 10.32], [10.213, 10.882, 10.216], [13.339, 9.614, 14.544], [6.538, 8.791, 0.881]]}}, "notes_on_the_results": {"why_null": "Values of youngs_modulus_gpa, bulk_modulus_gpa and shear_modulus_gpa that aren't known to be sound are left out."}, "run_times": ["melt and quench on a learned NEP in LAMMPS, and an anneal on PET-MAD-S 1.6, 6 runs (96 to 102 atoms): 849 to 1,585 s each on 4 vCPUs (AMD EPYC).", "r²SCAN+rVV10 relaxation in our DFT code, 6 runs (96 to 102 atoms): 101 to 251 s each on 8 vCPUs (AMD EPYC, Intel Xeon).", "r²SCAN optical spectrum and HSE06 levels in our DFT code, 6 runs (96 to 102 atoms): 128 to 180 s each on 16 vCPUs (AMD EPYC)."]}